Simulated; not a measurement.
{"formula": "Na2Th(PO4)2", "space_group": "C2/c", "property": "Bader charges", "method": {"name": "r²SCAN, with Bader's analysis of the density", "program": "our DFT code", "known_error": "In our tests on over 100 crystals, our DFT code's and VASP's mean charges of an element differed by 0.01 e in the median, and by about 0.3 e at most, in perchlorates, where our DFT code's match a calculation with all the electrons."}, "notes": ["A Bader charge is not an oxidation state: in a salt it's usually smaller, and in an alloy it also counts how the atoms share the space.", "Our own script averages the atoms' charges, and gives any maximum of the density on a bond between two like atoms of a non-metal or metalloid to those atoms.", "The values leave out spin–orbit coupling.", "The remaining notes are on the crystal's structure and ground state.", "The gap in r²SCAN is typically 20 to 30% too narrow, by our tests.", "With spin–orbit coupling a gap in r²SCAN is usually too narrow, so it needn't be nearer the real one than the gap without."], "caution": "The crystal's structure or ground state is in some doubt; see the notes after the results.", "values": {"mean_charges_e": {"Na": 0.91, "Th": 2.91, "P": 3.87, "O": -1.56}, "mean_basin_volumes_Å3": {"Na": 9.1, "Th": 16.8, "P": 2.7, "O": 15.2}}, "structure": {"cell": {"a": 7.038, "b": 21.792, "c": 9.084, "beta": 111.24}, "sites": [["Na", "8f", 0.1072, 0.1891, 0.458], ["Na", "8f", 0.1262, 0.4372, 0.4954], ["Th", "4e", 0, 0.7029, 0.25], ["Th", "4e", 0, 0.9271, 0.25], ["P", "8f", 0.1798, 0.3106, 0.1495], ["P", "8f", 0.186, 0.0658, 0.1247], ["O", "8f", 0.0238, 0.3109, 0.4915], ["O", "8f", 0.035, 0.0809, 0.482], ["O", "8f", 0.1425, 0.1945, 0.9137], ["O", "8f", 0.1986, 0.2527, 0.2523], ["O", "8f", 0.2015, 0.0106, 0.233], ["O", "8f", 0.2088, 0.3687, 0.2491], ["O", "8f", 0.2219, 0.3785, 0.768], ["O", "8f", 0.2044, 0.4474, -0.0089]], "relaxed_in": "r²SCAN", "starting_structure": "a measured one from the Crystallography Open Database"}, "ground_state": {"method": "r²SCAN", "program": "our DFT code", "energy_above_hull_meV_per_atom": 0, "magnetic_order": "none"}, "notes_on_the_results": {"notes": ["The remaining notes are on the crystal's structure and ground state.", "The ground state's band edges weren't searched for again with spin–orbit coupling, so its gap with that may be too wide."]}, "run_times": {"this_property": ["Our DFT code, r²SCAN single point with Bader charges (52 atoms, 81 k-points): 39 s on 16 vCPUs (AMD EPYC)."]}}